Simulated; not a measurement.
{"formula": "La3CoC4", "space_group": "C2/m", "property": "optical response and colour of a metal", "method": {"name": "r²SCAN", "program": "dft", "known_error": "In our tests on 21 metals, its reflectance near 633 nm missed the measured one by 4 percentage points in the median, but by 19 to 28 in copper, TiN and AuAl₂, and in an earlier test by 38 in VN."}, "notes": ["The spectrum is that of independent particles, without local fields or spin–orbit coupling. The free electrons' damping isn't calculated, but taken as 0.1 eV. The transitions between bands are smeared by 0.1 eV, and their lifetimes, which would smooth peaks and dips, are left out.", "A reflectance is a flat surface's at normal incidence, and the colour is that of its mirror reflection in daylight. They and ε are means over polarisations. The film is free-standing and has that mean ε, and the sunlight is AM1.5G. The sphere is far smaller than the wavelength, and a value for a range is a mean over photon energy.", "r²SCAN misplaces the f levels of La, so the transitions from or to them are unreliable.", "The lowest plasmon is taken as the first energy at which ε₁ rises through zero with an ε₂ under 2, or under 5 if that zero is sharp. The strongest peak of energy loss can lie far higher. Over 8 eV ε₁ often grazes zero, so the plasmon can be many eV wide, and another zero could have counted. Its energy hasn't been tested against measurement."], "values": {"unscreened_plasma_energy_of_free_electrons_eV": 2.07, "least_unscreened_plasma_energy_over_polarisations_eV": 1.54, "polarisation_of_plasmon_and_onset": "in the direction in which the crystal conducts best", "lowest_plasmon_eV": 12.3, "interband_onset_eV": null, "reflectance_percent": {"450 nm": 38, "550 nm": 45, "633 nm": 49, "650 nm": 50}, "permittivity_at_633_nm": {"ε1": -1.2, "ε2": 13}, "interband_ε2": {"0.5 eV": 44, "0.75 eV": 41, "1 eV": 36, "1.25 eV": 27, "1.5 eV": 20, "2 eV": 13, "3 eV": 7.1, "5 eV": 5.4}, "plasmonic_quality_−ε1/ε2_at_633_nm": 0.09, "colour_CIELAB": {"L*": 73, "a*": 0, "b*": 8, "C*": 8}, "sunlight_absorbed_by_an_opaque_piece_percent": 49, "daylight_through_a_10_nm_film_percent": 36, "width_of_hyperbolic_range_eV": 0.0, "absorption_of_a_small_sphere_in_water_um2_per_um3": {"400 to 700 nm": 22, "700 to 1350 nm": 6.4}, "mean_interband_ε2_from_800_to_2500_nm": 34}, "structure": {"cell": {"a": 16.515, "b": 3.831, "c": 4.35, "beta": 98.33}, "sites": [["La", "2a", 0, 0, 0], ["La", "4i", 0.1752, 0, 0.7175], ["Co", "2d", 0, 0.5, 0.5], ["C", "4i", 0.3346, 0, 0.7725], ["C", "4i", 0.4049, 0, 0.6549]], "relaxed_in": "r²SCAN", "starting_structure": "a guess, made by putting other elements into a known structure and scaling its cell"}, "ground_state": {"method": "r²SCAN", "program": "dft", "energy_above_hull_meV_per_atom": 0, "magnetic_order": "none"}, "notes_on_the_results": {"notes": ["The free electrons' plasma energy is 2.07 eV (2.7 at 16° from a, 1.8 at 24° from c and 1.5 along b). The plasmon is given for light polarised in the direction in which the crystal conducts best. That polarisation's ε₁ first rises through zero at 0.30 eV, but with an ε₂ of 104 that is too damped to count as a plasmon. The lowest zero that is sharp, or has little loss, is the plasmon at 12.30 eV.", "Up to 8 eV, the mean ε₂ of the transitions between bands has local peaks of 9.1 at 3.8 eV and 7.0 at 6.0 eV. For light polarised in the direction in which the crystal conducts best, the ε₂ of the transitions between bands is already over 1 at 0.3 eV, the lowest energy that is looked at, so no onset is given. A clear window, in which it stays under 1 just above the plasmon, is looked for only where the plasmon lies under 5 eV.", "At 633 nm, by axis, ε is −7.3 + 13i perpendicular to the bc plane, 0.94 + 11i along b and 2.7 + 15i along c. Depending on the polarisation, the reflectance runs from 43 to 57%, a contrast of 14 points.", "The absorption of a small sphere of it in water has no strong, clear peak between 0.5 and 5 eV, but rises to 52 μm² per μm³ by 5 eV. The sphere's plasmon needs ε₁ near −3.5 and a small ε₂.", "From 0.86 eV to 3.38 eV, ε₁ is negative for one polarisation and positive for another, and that is the widest of several such stretches. But to count as hyperbolic it has to be larger in size than ε₂ in both, and no such range is 0.05 eV wide. Within that stretch it comes nearest at 2.83 eV, where ε is −4.0 + 9.4i at 23° from a and 2.6 + 5.9i at 31° from c."]}, "run_times": {"this_property": ["r²SCAN single point with independent-particle optics (8 atoms, 480 k-points, 240-point k-mesh for the optics, 116 bands, k·p interpolation between the k-points): 5.6 min on 4 vCPUs (Intel Xeon)."]}}